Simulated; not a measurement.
{"formula": "Hf3SiO8", "space_group": "I-42m", "property": "Seebeck coefficient against doping and temperature", "of": {"carriers": "electrons"}, "method": {"name": "Boltzmann equation at a constant relaxation time, on HSE06's bands with spin–orbit coupling, as our own script fitted them to its levels and r²SCAN's", "program": "The DFT code and BoltzTraP2 26.3.1"}, "notes": ["BoltzTraP2 interpolated the bands from 136 k-points that symmetry leaves distinct, and misses further points near the edges by about 1 meV.", "Each mass is that of one parabolic band with as many electrons and the same conductivity or Seebeck coefficient.", "The values without an axis are for grains of all orientations side by side.", "While one sign of carrier conducts, the coefficient depends on how the relaxation time changes with energy, and not on its length. The second set of values has scattering in proportion to the density of states, which in doped crystals missed measurements by more, nearly always falling short, and sometimes had the wrong sign.", "Doping only moves the Fermi level in the static crystal's bands, which is crude at 10²¹ per cm³. Phonon drag and polarons are left out, and whether the crystal can be so doped or so heated isn't calculated.", "The remaining notes are on the crystal's structure and ground state.", "The gap in r²SCAN is typically 20 to 30% too narrow, by our tests."], "caution": "Some of these results are doubtful; see the notes after them.", "values": {"net_doping_per_cm3": [1e+18, 1e+19, 1e+20, 1e+21], "seebeck_coefficient_microvolt_per_K": {"300 K": [-634, -437, -246, -107], "600 K": [-753, -555, -360, -181], "900 K": [-812, -614, -416, -225]}, "seebeck_coefficient_with_scattering_by_density_of_states_microvolt_per_K": {"300 K": [-565, -367, -177, -24], "600 K": [-664, -466, -270, -92], "900 K": [-733, -534, -337, -151]}, "seebeck_coefficient_by_axis_microvolt_per_K": {"a": {"300 K": [-638, -440, -249, -108], "600 K": [-754, -556, -360, -180], "900 K": [-810, -612, -414, -222]}, "c": {"300 K": [-603, -405, -213, -94], "600 K": [-746, -548, -354, -194], "900 K": [-833, -635, -438, -255]}}, "conductivity_over_relaxation_time_1e18_per_ohm_m_s": {"300 K": [0.017, 0.17, 1.7, 14], "600 K": [0.012, 0.12, 1.2, 11], "900 K": [0.009, 0.09, 0.89, 8.1]}, "conductivity_over_relaxation_time_by_axis_1e18_per_ohm_m_s": {"a": {"300 K": [0.024, 0.24, 2.3, 20], "600 K": [0.017, 0.17, 1.7, 15], "900 K": [0.012, 0.12, 1.2, 11]}, "c": {"300 K": [0.0052, 0.051, 0.48, 2.7], "600 K": [0.003, 0.03, 0.29, 2.4], "900 K": [0.0023, 0.022, 0.22, 2.0]}}, "fermi_level_above_the_conduction_band_bottom_eV": {"300 K": [-0.12, -0.06, 0.0, 0.1], "600 K": [-0.32, -0.2, -0.08, 0.05], "900 K": [-0.55, -0.38, -0.19, 0.0]}, "conductivity_mass_in_electron_masses": {"300 K": [1.6, 1.6, 1.6, 2.0], "600 K": [2.3, 2.3, 2.3, 2.7], "900 K": [3.1, 3.1, 3.2, 3.5]}, "seebeck_mass_in_electron_masses": {"300 K": [3.0, 3.0, 3.0, 3.9], "600 K": [3.7, 3.7, 3.8, 4.1], "900 K": [3.9, 3.9, 3.9, 4.0]}, "highest_power_factor_over_relaxation_time_1e10_W_per_m_K2_s": {"300 K": 16, "600 K": 35, "900 K": 41}, "doping_at_that_power_factor_per_cm3": {"300 K": 1e+21, "600 K": 1e+21, "900 K": 1e+21}, "seebeck_coefficient_at_that_power_factor_microvolt_per_K": {"300 K": -107, "600 K": -181, "900 K": -225}, "gap_of_these_bands_eV": 6.31}, "structure": {"cell": {"a": 4.934, "c": 10.405}, "sites": [["Hf", "2a", 0, 0, 0], ["Hf", "4d", 0, 0.5, 0.25], ["Si", "2b", 0, 0, 0.5], ["O", "8i", 0.19, 0.19, 0.1614], ["O", "8i", 0.2026, 0.2026, 0.4162]], "relaxed_in": "r²SCAN", "starting_structure": "an ordered model of a disordered alloy, made by putting other elements into a structure from the Materials Project or the Crystallography Open Database and relaxing it with the learned potential PET-OMat"}, "ground_state": {"method": "r²SCAN", "program": "dft", "energy_above_hull_meV_per_atom": 58, "magnetic_order": "none"}, "notes_on_the_results": {"notes": ["The bands are r²SCAN's, corrected by a fit to HSE06's own levels at 38 k-points. Near the edges the fit misses a point that is left out of it by about 3 meV, on average.", "The bands have a gap of 6.31 eV, against a gap of 5.14 eV in r²SCAN with spin–orbit coupling.", "Within 0.3 eV of their bottom, the conduction bands have minima at the zone-boundary point k = (0.5, 0.5, 0) (2 valleys), at the zone-boundary point k = (0.5, 0.5, 0.5) (2 valleys, 0.07 eV higher), at a point near k = (0.52, 0, 0) (4 valleys, with one spin, 0.13 eV higher) and at a point near k = (0.57, 0, 0) (4 valleys, with one spin, 0.15 eV higher). Here k is in the reciprocal axes of the conventional cell. Valleys with a barrier of under 15 meV between them count as one. Where the coupling parts the spins, a valley that is named for a point may lie beside it.", "The highest power factor is sought among the dopings of 10¹⁷ to 10²¹ per cm³ that give the coefficient the carriers' own sign, and leave the Fermi level within 0.5 eV of the gap. At 300, 600 and 900 K it is still rising at one of those limits."], "on_the_method": {"known_error": "In our only tests with gaps over 1 eV in r²SCAN, on three oxides and TiCoSb, whose gaps reach 2.2 eV, it fell short of all 14 measured coefficients, typically by a third."}}, "run_times": {"this_property": ["r²SCAN+SOC single point with band energies, 3 runs (12 atoms, 75 k-points): from 14 s (bands at 38 k-points) to 22 s (bands at 69 k-points) on 16 vCPUs (AMD EPYC), summing to 56 s.", "r²SCAN+SOC single point with band energies, 2 runs (12 atoms, 75 k-points): 14 s (bands at 4 k-points) and 18 s (bands at 8 k-points) on 4 vCPUs (AMD EPYC).", "Gaussian-process model of a hybrid's correction to the bands, 3 runs: 2 to 3 s each on 4 vCPUs (AMD EPYC), summing to 7 s.", "HSE06+SOC single point with band energies, 2 runs (12 atoms, 32 k-points, light settings): 1.8 min (bands at 12 k-points) and 1.9 min (bands at 18 k-points) on 16 vCPUs (AMD EPYC).", "BoltzTraP2, band interpolation and Boltzmann transport (12 atoms, 18 bands, 136 irreducible k-points): 13 s on 4 vCPUs (AMD EPYC).", "BoltzTraP2, band interpolation and search for valleys (12 atoms, 18 bands, 136 irreducible k-points): 3 s on 4 vCPUs (AMD EPYC).", "Together these used 79 vCPU-minutes."]}}